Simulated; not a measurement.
{"formula": "Rb2NiSnF6", "space_group": "Fm-3m", "property": "relaxed structure and formation energy", "method": {"name": "r²SCAN+U (U = 2.4 eV on Ni)", "program": "dft", "known_error": "On oxides and halides with a U in our tests, it missed measured formation enthalpies by 0.03 eV per atom and volumes by 1% on average. Its competing phases and elements may have used any of our builds. Put on one zero, their energies agreed within 0.13 meV per atom in nine of ten, but about one magnetic run in fifty ended in another state."}, "notes": ["A learned potential took the relaxation's first steps, and DFT finished it. No distortion of lower symmetry was looked for, except any that an order of spins or orbitals brings, so the crystal may be unstable against one.", "The values with spin–orbit coupling rest on a further run, with no atom moved and the spins started along c. All the others leave it out.", "The hull is built from a list of measured and predicted phases of these elements, in the same method. Most of those were relaxed by a learned potential and then loosely by DFT, which in a few left the potential's cell as it was.", "The energies of the metals with a U, and of O₂, F₂ and Cl₂, each have a shift that is fitted to measured formation enthalpies.", "In our tests on fluorides of Cr and Co, the method favoured the metal's higher valence by about 0.2 eV per metal atom, which bears on the energy above the hull.", "The formation energy is relative to bcc Rb, Ni's fitted energy, grey Sn and F₂'s fitted energy.", "Our list of phases has no other structure of this formula, so none was compared.", "Its gap is called direct or indirect in the zone of the magnetic cell, which is twice as large as the crystal's primitive cell and folds its bands.", "In our tests on five chlorides and bromides, the gap in r²SCAN with a U was up to 1.5 eV too narrow. We have tested no fluoride, whose gap may be several eV too narrow.", "r²SCAN+U can choose the wrong magnetic order, or give one to a crystal that really has none."], "caution": "Some of these results are doubtful; see the notes after them.", "structure": {"cell": {"a": 8.728}, "sites": [["Rb", "8c", 0.25, 0.25, 0.25], ["Ni", "4a", 0, 0, 0], ["Sn", "4b", 0.5, 0.5, 0.5], ["F", "24e", 0.2311, 0, 0]], "relaxed_in": "r²SCAN+U (U = 2.4 eV on Ni)", "before_relaxation": {"source": "a calculated one from the Alexandria database", "space_group": "Fm-3m", "cell": {"a": 8.844}, "sites": [["Rb", "8c", 0.25, 0.25, 0.25], ["Ni", "4a", 0, 0, 0], ["Sn", "4b", 0.5, 0.5, 0.5], ["F", "24e", 0.2314, 0, 0]]}}, "values": {"formation_energy_eV_per_atom": -2.608, "energy_above_hull_meV_per_atom": 105, "band_gap_eV": 3.49, "gap_is_direct": false, "least_direct_gap_eV": 3.59, "density_g_per_cm3": 4.62, "volume_Å3_per_atom": 16.62, "magnetic_order": "antiferromagnetic", "kind_of_order_is_decided_in_this_method": true, "net_moment_μB_per_formula_unit": 0.0, "formation_energy_with_spin_orbit_eV_per_atom": -2.604, "band_gap_with_spin_orbit_eV": 3.46, "dimensions_of_bonding": 3, "is_polar": false, "nearest_neighbours_Å": {"Ni–F": 2.02, "Sn–F": 2.35, "Rb–F": 3.09}, "neighbours": {"Rb": "12 F at 3.09 Å [RbF₁₂ cuboctahedron]", "Ni": "6 F at 2.02 Å [NiF₆ octahedron]", "Sn": "6 F at 2.35 Å [SnF₆ octahedron]", "F": "1 Ni at 2.02 Å, 1 Sn at 2.35 Å (Ni–F–Sn 180°) and 4 Rb at 3.09 Å"}, "shortest_distances_of_other_pairs_Å": {"Rb–Ni": 3.78, "Rb–Sn": 3.78}, "lowest_mixture_of_other_formulas": [{"formula": "Rb2SnF6", "space_group": "P-3m1", "share_of_atoms": 0.9, "formation_energy_eV_per_atom": -3.014, "structure_is_from": "the Materials Project"}, {"formula": "Ni", "share_of_atoms": 0.1}], "energy_above_that_mixture_meV_per_atom": 105}, "notes_on_the_results": {"notes": ["Through its 6 F, Ni shares corners with 6 Sn. Through its 6 F, Sn shares corners with 6 Ni. That count leaves out Rb.", "The lowest calculated mixture of competing phases rests on the fitted energy of Ni, with which that metal's compounds are usually off by 0.1 eV for each of its atoms, and seldom by over 0.3. Alloys and other metal-rich compounds of Ni are left out in r²SCAN+U, and one of them might lower the mixture.", "Occupations of the d shells' natural orbitals, out of 1 for each spin, with U = 2.4 eV on Ni: Ni, majority 1.00 × 3, 0.99 × 2 and minority 1.00 × 3, 0.11 × 2."]}, "run_times": {"relaxation_and_ground_state": ["The learned potential PET-OMat, first guess at the structure, which DFT may not use (10 atoms): 11 s on 4 vCPUs (AMD EPYC).", "r²SCAN+U single point, 6 runs: from 5 s (10 atoms, 4×4×4 k-mesh, light settings) to 13 s (20 atoms, 32 k-points, spin-polarised, light settings) on 4 vCPUs (Intel Xeon), summing to 58 s.", "r²SCAN+U single point (20 atoms, 108 k-points, spin-polarised): 8 s on 16 vCPUs (Intel Xeon).", "r²SCAN+U relaxation (10 atoms, 4×4×4 k-mesh, spin-polarised, 5 steps): 16 s on 4 vCPUs (Intel Xeon).", "r²SCAN+U single point with band energies, 3 runs (20 atoms, 108 k-points, spin-polarised): from 9 s (bands at 11 k-points) to 27 s (bands at 41 k-points) on 16 vCPUs (Intel Xeon), summing to 53 s.", "r²SCAN+U single point with band energies (20 atoms, 25 k-points, bands at 9 k-points, spin-polarised): 21 s on 4 vCPUs (Intel Xeon).", "r²SCAN+U+SOC single point with band energies (20 atoms, 25 k-points, bands at 9 k-points): 33 s on 16 vCPUs (Intel Xeon).", "Together these used 32 vCPU-minutes."]}}